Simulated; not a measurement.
{"formula": "Ba5(BO3)3Br", "space_group": "C222_1", "property": "band gap under pressure", "method": {"name": "r²SCAN, from cells of slightly less and more volume with the shape and atoms relaxed, at 0 K", "program": "dft", "known_error": "In our tests of r²SCAN on nine mostly stiff crystals without moments, the gap's dE/d ln V was on average 1.0 eV from the measured one and its dE/dP 7 meV per GPa, though a soft crystal's error per GPa can be many times that."}, "notes": ["The remaining notes are on the crystal's structure and ground state.", "The gap in r²SCAN is typically 20 to 30% too narrow, by our tests."], "values": {"gap_slope_with_pressure_meV_per_GPa": 56.1, "gap_slope_with_log_volume_eV": -3.63, "least_direct_gap_slope_with_log_volume_eV": -4.28, "hydrostatic_bulk_modulus_GPa": 64.8}, "structure": {"cell": {"a": 10.537, "b": 14.842, "c": 8.071}, "sites": [["Ba", "4a", 0.2417, 0, 0], ["Ba", "4b", 0, 0.3599, 0.25], ["Ba", "4b", 0, 0.6385, 0.25], ["Ba", "8c", 0.1394, 0.1314, 0.4334], ["B", "4a", 0.6236, 0, 0], ["B", "8c", 0.192, 0.2091, 0.0299], ["O", "4a", 0.4913, 0, 0], ["O", "8c", 0.1201, 0.1489, 0.1198], ["O", "8c", 0.1402, 0.2914, 0.9861], ["O", "8c", 0.1829, 0.3124, 0.4878], ["O", "8c", 0.186, 0.4995, 0.8494], ["Br", "4b", 0, 0.9433, 0.25]], "relaxed_in": "r²SCAN", "starting_structure": "a calculated one from the Materials Project"}, "ground_state": {"method": "r²SCAN", "program": "dft", "energy_above_hull_meV_per_atom": 0, "band_gap_eV": 4.39, "magnetic_order": "none"}, "notes_on_the_results": {"notes": ["With 2% less and more volume (steps of 0.02 in ln V), and the shape and atoms relaxed, the pressure changes by +1.36 and −1.23 GPa, which is a bulk modulus of 64.8 GPa. Each 1% of volume changes a by 0.24%, b by 0.41% and c by 0.35%.", "The r²SCAN gap changes by +71 meV when squeezed and by −74 meV when stretched, so dE/d ln V is −3.63 eV and dE/dP is 56.1 meV per GPa.", "The least direct gap changes by +84 meV when squeezed and by −87 meV when stretched, so its dE/d ln V is −4.28 eV and its dE/dP is 66.1 meV per GPa."]}, "run_times": {"this_property": ["r²SCAN relaxation in a fixed cell, 6 runs (36 atoms, 72 k-points): from 42 s (3 steps) to 97 s (5 steps) on 16 vCPUs (Intel Xeon), summing to 6.3 min.", "r²SCAN single point with band energies, 3 runs (36 atoms, bands at 24 k-points): from 21 s (16 k-points) to 34 s (3×3×3 k-mesh) on 16 vCPUs (Intel Xeon), summing to 84 s.", "Together these used 2.0 vCPU-hours."]}}